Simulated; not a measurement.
{"formula": "CsRbTcO4", "space_group": "P2_1/m", "property": "Bader charges", "method": {"name": "r²SCAN, with Bader's analysis of the density", "program": "our DFT code", "known_error": "In our tests on over 100 crystals, our DFT code's and VASP's mean charges of an element differed by 0.01 e in the median, and by about 0.3 e at most, in perchlorates, where our DFT code's match a calculation with all the electrons."}, "notes": ["Sites are numbered by element in the order of the structure's list, and are given only where an element's atoms differ by 0.05 e or more.", "A Bader charge is not an oxidation state: in a salt it's usually smaller, and in an alloy it also counts how the atoms share the space.", "Our own script averages the atoms' charges, and gives any maximum of the density on a bond between two like atoms of a non-metal or metalloid to those atoms.", "The remaining notes are on the crystal's structure and ground state.", "r²SCAN can choose the wrong magnetic order, or give one to a crystal that really has none."], "caution": "The crystal's structure or ground state is in some doubt; see the notes after the results.", "values": {"mean_charges_e": {"Cs": 0.9, "Rb": 0.87, "Tc": 2.32, "O": -1.02}, "charges_of_unlike_sites_e": {"O1": -1.06, "O2": -1.01, "O3": -1.0}, "mean_basin_volumes_Å3": {"Cs": 35.1, "Rb": 25.6, "Tc": 12.4, "O": 18.9}}, "structure": {"cell": {"a": 5.878, "b": 6.316, "c": 8.353, "beta": 106.58}, "sites": [["Cs", "2e", 0.1492, 0.25, 0.1218], ["Rb", "2e", 0.7971, 0.25, 0.4876], ["Tc", "2e", 0.3962, 0.25, 0.7398], ["O", "2e", 0.318, 0.25, 0.516], ["O", "2e", 0.7082, 0.25, 0.8043], ["O", "4f", 0.2594, 0.0268, 0.7999]], "relaxed_in": "r²SCAN", "starting_structure": "a calculated one from the Alexandria database"}, "ground_state": {"method": "r²SCAN", "program": "our DFT code", "energy_above_hull_meV_per_atom": 25, "magnetic_order": "antiferromagnetic", "kind_of_order_is_decided_in_this_method": false}, "notes_on_the_results": {"notes": ["The remaining notes are on the crystal's structure and ground state.", "The magnetic order is undecided, since the lowest states are too close to rank with confidence.", "The gap depends on the order: in r²SCAN and on the same k-points, another state, with a net moment of 1.0 μB per formula unit, has a gap that is 0.14 eV narrower.", "Without a U, the gap in r²SCAN of a compound with moments on an open d shell can be several times too narrow."]}, "run_times": {"this_property": ["Our DFT code, r²SCAN single point with Bader charges (28 atoms, 75 k-points, spin-polarised): 98 s on 16 vCPUs (Intel Xeon)."]}}